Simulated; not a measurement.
{"formula": "C4H5ON2I", "space_group": "P-1", "property": "relaxed structure and formation energy", "method": {"name": "r²SCAN+rVV10", "program": "dft", "known_error": "On molecular and organic crystals with hydrogen in our tests, none with a Hubbard U, it put 14 formation energies 0.1 eV per atom below their measured enthalpies, and made volumes 5% too small, on average."}, "notes": ["The values with spin–orbit coupling rest on a further run, with no atom moved. All the others leave it out.", "The hull is built from a list of measured and predicted phases of these elements, in the same method. Most of those were relaxed by a learned potential and then loosely by DFT, which in a few left the potential's cell as it was.", "The formation energy leaves out zero-point energy, which matters with so much hydrogen, and in our tests those of compounds rich in N–H bonds lay 0.06 to 0.19 eV per atom below their measured enthalpies.", "The cohesive energy is relative to free atoms, and not to free molecules.", "An organic compound can lie far above the hull and still keep, since its bonds change only over high barriers.", "A label such as C1 counts that element's sites, in the structure's order.", "The formation energy is relative to graphite, H₂ molecules, O₂ molecules, N₂ molecules and solid I₂.", "Our list of phases has no other structure of this formula, so none was compared.", "In a crystal of molecules, the gap in r²SCAN+rVV10 was typically 35 to 45% narrower than by G₀W₀ in our tests."], "values": {"formation_energy_eV_per_atom": -0.07, "energy_above_hull_meV_per_atom": 380, "cohesive_energy_eV_per_atom": 4.41, "band_gap_eV": 3.65, "gap_is_direct": false, "least_direct_gap_eV": 3.87, "density_g_per_cm3": 2.46, "volume_Å3_per_atom": 11.62, "magnetic_order": "none", "formation_energy_with_spin_orbit_eV_per_atom": -0.068, "band_gap_with_spin_orbit_eV": 3.65, "least_direct_gap_with_spin_orbit_eV": 3.86, "dimensions_of_bonding": 0, "is_polar": false, "nearest_neighbours_Å": {"H–N": 1.01, "C–H": 1.09, "C–N": 1.32, "C–O": 1.34, "C–C": 1.36, "C–I": 2.06}, "neighbours": {"C1": "2 C at 1.36 and 1.42 Å (105° apart) and 1 I at 2.06 Å", "C2": "1 O at 1.34 Å and 2 C at 1.36 and 1.47 Å", "C3": "2 N at 1.32 and 1.36 Å and 1 C at 1.42 Å", "C4": "3 H at 1.09 Å and 1 C at 1.47 Å", "H1, H3 and H4": "1 C at 1.09 Å", "H2": "1 N at 1.02 Å, facing 1 N at 2.02 Å (N–H···N 162°)", "H5": "1 N at 1.01 Å, facing 1 N at 2.72 Å (N–H···N 124°)", "O": "1 C at 1.34 Å and 1 N at 1.42 Å (C–O–N 109°)", "N1": "1 C at 1.32 Å and 1 O at 1.42 Å (C–N–O 105°)", "N2": "2 H at 1.01 and 1.02 Å (116° apart) and 1 C at 1.36 Å", "I": "1 C at 2.06 Å"}, "lowest_mixture_of_other_formulas": [{"formula": "NH4I", "space_group": "P4/nmm", "share_of_atoms": 0.462, "formation_energy_eV_per_atom": -0.499, "structure_is_from": "the Materials Project"}, {"formula": "C3H3O3N3", "space_group": "C2/c", "share_of_atoms": 0.308, "formation_energy_eV_per_atom": -0.711, "structure_is_from": "the Materials Project"}, {"formula": "C", "share_of_atoms": 0.231}], "energy_above_that_mixture_meV_per_atom": 380}, "measured": ["Measured at an unlisted temperature: a = 6.526 Å, b = 7.349 Å, c = 7.640 Å, α = 97.00°, β = 100.40° and γ = 113.41° (Martins et al., CrystEngComm, 2015; COD 7221761). The relaxed volume is 6.4% smaller. In the measured cell, the relaxed fractional coordinates put every atom within 0.24 Å of its measured place.", "Measured: volume 12.42 Å³/atom (296 K, diffraction)."], "structure": {"cell": {"a": 6.316, "b": 7.301, "c": 7.379, "alpha": 96.99, "beta": 98.24, "gamma": 113.7}, "sites": [["C", "2i", 0.0457, 0.1007, 0.2597], ["C", "2i", 0.1229, 0.0949, 0.78], ["C", "2i", 0.2517, 0.0942, 0.3602], ["C", "2i", 0.374, 0.1892, 0.8758], ["H", "2i", 0.3935, 0.1503, 1.0137], ["H", "2i", 0.4019, 0.7766, 0.5079], ["H", "2i", 0.4476, 0.3544, 0.8909], ["H", "2i", 0.4781, 0.1347, 0.7964], ["H", "2i", 0.5029, 0.3806, 0.3823], ["O", "2i", 0.0305, 0.2152, 0.7112], ["N", "2i", 0.2106, 0.9048, 0.3764], ["N", "2i", 0.461, 0.2554, 0.4398], ["I", "2i", 0.0069, 0.3573, 0.2084]], "relaxed_in": "r²SCAN+rVV10", "before_relaxation": {"source": "a measured one from the Crystallography Open Database", "space_group": "P-1", "cell": {"a": 6.526, "b": 7.349, "c": 7.64, "alpha": 97, "beta": 100.4, "gamma": 113.41}, "sites": [["C", "2i", 0.046, 0.0978, 0.2596], ["C", "2i", 0.1188, 0.0919, 0.7749], ["C", "2i", 0.2512, 0.0886, 0.3501], ["C", "2i", 0.3693, 0.1869, 0.8653], ["H", "2i", 0.3917, 0.164, 0.9869], ["H", "2i", 0.4237, 0.7723, 0.5295], ["H", "2i", 0.4316, 0.3303, 0.8699], ["H", "2i", 0.4464, 0.128, 0.7977], ["H", "2i", 0.4817, 0.3663, 0.4003], ["O", "2i", 0.0293, 0.2151, 0.7116], ["N", "2i", 0.2118, 0.9027, 0.3687], ["N", "2i", 0.462, 0.2467, 0.4148], ["I", "2i", 0.0129, 0.3544, 0.2109]]}}, "notes_on_the_results": {"notes": ["DFT reaches this structure both by itself and after a learned potential has taken the relaxation's first steps. No distortion of lower symmetry was looked for, except any that an order of spins or orbitals brings, so the crystal may be unstable against one.", "Its volume ends 6% smaller than in the measured structure from which it began. The calculation leaves out thermal and zero-point expansion.", "The strongest bonds, judged by their lengths, form separate C₄H₅ON₂I groups, and the shortest contact between those is H–N at 2.02 Å. Between atoms other than H it is N–N at 3.01 Å.", "No moments survive from a start with parallel spins.", "The band gap is indirect, from Γ to the zone-boundary point k = (−0.5, 0.5, 0.5). The least direct gap lies at a point near k = (−0.03, 0.36, 0.09). Here k is in the reciprocal axes of the conventional cell."]}, "run_times": {"relaxation_and_ground_state": ["The learned potential PET-MAD, first guess at the structure, which DFT may not use (26 atoms): 16 s on 4 vCPUs (Intel Xeon).", "r²SCAN+rVV10 single point, 2 runs (26 atoms, 36 k-points, spin-polarised): 30 to 60 s each on 16 vCPUs (Intel Xeon).", "r²SCAN+rVV10 single point (26 atoms, 24 k-points): 28 s on 4 vCPUs (AMD EPYC).", "r²SCAN+rVV10 relaxation, unconverged (26 atoms, 36 k-points, 30 steps): 2.9 min on 16 vCPUs (AMD EPYC).", "r²SCAN+rVV10 relaxation, 4 runs (26 atoms): from 10 s (36 k-points, 2 steps) to 72 s (3×3×3 k-mesh, 8 steps) on 16 vCPUs, summing to 3.3 min.", "r²SCAN+rVV10 single point with band energies, 3 runs (26 atoms, 36 k-points): from 8 s (bands at 45 k-points) to 27 s (bands at 140 k-points) on 16 vCPUs, summing to 48 s.", "r²SCAN+rVV10+SOC single point with band energies (26 atoms, 24 k-points, bands at 14 k-points): 35 s on 16 vCPUs (AMD EPYC).", "Together these used 2.5 vCPU-hours."]}}